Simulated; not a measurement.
{"formula": "Rb3IrO2", "space_group": "Pnnm", "property": "refractive index and optical absorption", "method": {"name": "r²SCAN+rVV10 by independent particles, moved to HSE06's gap, without excitons, local fields, phonons or spin–orbit coupling", "program": "dft", "known_error": "We have no test on magnets, and in our tests on 54 other crystals with direct gaps over 1.2 eV, it missed the refractive index measured below the gap by 3% on average."}, "notes": ["In a magnet one shift for all transitions is crude, and those within an ion's own shell, which colour many such crystals, are missing. If p, d or f levels of Ir form a band edge, spin–orbit coupling mixes them, which can brighten a weak or forbidden transition, though not one that parity forbids.", "Spin–orbit coupling, which is left out, may change the gap and this spectrum.", "The onsets share the error of HSE06's gap. In our one test on a magnet of a 4d or 5d metal HSE06's gap was about 2 eV wider than the measured one, and in 44 magnetic insulators of 3d metals it missed by 0.7 eV on average.", "The remaining notes are on the crystal's structure and ground state.", "Without a U, the gap in r²SCAN+rVV10 of a compound with moments on an open d shell can be several times too narrow.", "With spin–orbit coupling a gap in r²SCAN+rVV10 is usually too narrow, so it needn't be nearer the real one than the gap without.", "The magnetic orders were compared without spin–orbit coupling, which is strong on Ir, and can change which is lowest.", "r²SCAN+rVV10 can choose the wrong magnetic order, or give one to a crystal that really has none."], "caution": "The crystal's structure or ground state is in some doubt; see the notes after the results.", "structure": {"cell": {"a": 5.937, "b": 10.889, "c": 4.587}, "sites": [["Rb", "2a", 0, 0, 0], ["Rb", "4g", 0.3987, 0.2353, 0], ["Ir", "2c", 0, 0.5, 0], ["O", "4g", 0.2428, 0.6117, 0]], "relaxed_in": "r²SCAN+rVV10", "starting_structure": "a calculated one from the Alexandria database"}, "values": {"refractive_index_at_long_wavelengths": 1.98, "electronic_permittivity": 3.94, "refractive_index_at_589_nm": 2.1, "refractive_index_at_589_nm_by_polarisation": {"along a": 2.05, "along b": 2.1, "along c": 2.15}, "birefringence_at_long_wavelengths": 0.043, "birefringence_at_589_nm": 0.092, "abbe_number": null, "onset_of_direct_absorption_at_1_per_μm_eV": 2.72, "onset_above_band_gap_eV": 0.06, "onset_of_direct_absorption_at_10_per_μm_eV": 3.41, "direct_absorption_at_589_nm_per_μm": 0, "efficiency_of_an_ideal_solar_cell_0.5_μm_thick_by_direct_absorption_percent": 7.3}, "ground_state": {"method": "r²SCAN+rVV10", "program": "dft", "energy_above_hull_meV_per_atom": 75, "magnetic_order": "antiferromagnetic"}, "notes_on_the_results": {"notes": ["Every transition is moved up by 0.98 eV, which makes the least direct gap 2.69 eV, as in HSE06. The band gap in HSE06 is 2.65 eV, and without phonons nothing is absorbed between the two.", "The transition across r²SCAN+rVV10's least direct gap is forbidden or nearly so: its Kane energy 2|p|²/m is under 0.01 eV. The first transition at that point whose mean Kane energy is 1 eV or more lies 0.85 eV higher.", "The polarisations' onsets lie close together: their spread, from where one reaches 1 per μm to where all do, is 0.02 eV.", "Up to 10 eV, the mean ε₂, smoothed by 0.1 eV, has peaks of 0.39 at 2.8 eV and 9.8 at 5.4 eV.", "The mean index rises by 0.1239 from 656 to 486 nm, for an Abbe number of 8.9, which doesn't count, since the crystal absorbs at or near those wavelengths.", "Sunlight (AM1.5G) offers 4.5 mA/cm² above the band gap of 2.65 eV, of which a film 500 nm thick on a mirror, with no reflection at its front, absorbs 3.4. With only the radiative loss of a perfect absorber with that gap, a film's efficiency would be 7.3%.", "The remaining notes are on the crystal's structure and ground state.", "Another structure of this formula, one built by analogy with a form of Rb₃CoO₂, in space group Pnma, lies 50 meV per atom below the crystal."]}, "run_times": {"this_property": ["HSE06 single point with band energies (24 atoms, 18 k-points, bands at 8 k-points, spin-polarised): 89 s on 32 vCPUs (Intel Xeon).", "r²SCAN+rVV10 single point with independent-particle optics (24 atoms, 72 k-points, 36-point k-mesh for the optics, 240 bands, k·p interpolation between the k-points, spin-polarised): 51 s on 16 vCPUs (AMD EPYC).", "r²SCAN+rVV10 single point with independent-particle optics (24 atoms, 72 k-points, 1 k-point for the optics, 62 empty bands, spin-polarised): 51 s on 16 vCPUs (AMD EPYC).", "Together these used 75 vCPU-minutes."]}}